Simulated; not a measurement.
{"material": "amorphous SiO₂/largely crystalline HfO₂ with an oxide layer of 50% La and 50% Pm", "family": "dipole layers between amorphous silica and largely crystalline hafnia", "design": {"dopant": "La", "codopant": "Pm", "share": 50}, "added_cations_1e14_per_cm2": {"La": 3.63, "Pm": 3.63}, "method": "Learned potentials made this structure. NEP89 quenched the two films, and PET-MAD relaxed them, and then, with every mass set to 25 u, melted the middle of the stack at 5000 K, held it at 3200 K for 4.5 ps, cooled it to 1400 K in 9 ps and then to 100 K, and relaxed it. r²SCAN in our DFT code at 500 eV (PAW, Γ point, dipole correction) then relaxed it for up to 12 steps, towards 0.12 eV/Å. Atoms tagged 0 stayed where the potentials put them, and those tagged 2 moved as one body. The undoped stacks' and crystalline oxides' values were calculated beforehand in our DFT code, with the same PAW files. A threshold shift is the vacuum step of a blank, which is the same stack with a layer of HfO₂, less this stack's. The learned potential is poor for open 4f shells, so it melted La in place of Pm, and only the DFT relaxation tells the two apart. There Pm is trivalent, with its 4f electrons held in the core, so their levels are left out of the gap.", "check_against_measurements": "This method missed its check: for six elements, differences between mean shifts were 0.32 V off, where 0.25 was allowed and predicting no change gives 0.44. That supports a large change's direction, and not its size. The other quantities are unchecked. No measured shift was compared for Pm.", "limits": "There is no silicon channel, gate metal or fixed charge, and the layer was put at the interface by hand. The potentials have no explicit long-range electrostatics. PET-MAD's energies favour large dipoles more than r²SCAN's do, so it probably exaggerates differences between layers. The slab's free faces can set its gap. The melt's height is fixed by an assumed volume for each oxide, which the added thickness mostly repeats.", "note": "This is one small glass. Its step scatters from glass to glass by 0.6 to 1.2 V, depending on the layer, so only the mean of many is a prediction. A state's shares are as our DFT code divides it among the atoms, and another division would give other shares.", "caution": "Some of these results are doubtful; see the notes after them.", "zero_of_the_shifts": "The blank only adds HfO₂ to HfO₂, which should shift nothing, yet its vacuum step lies 0.26 ± 0.05 V from that of the stack with no layer, for an unknown cause. So the zero of these shifts is unsure by about that much, and those from the blank were mostly more negative than the measured ones.", "threshold_shift_of_all_cells_V": {"mean": -0.675, "standard_error": 0.064, "cells": 128, "mean_from_the_stack_with_no_layer": -0.411}, "r2SCAN": {"vacuum_step_hafnia_less_silica_eV": -0.646, "slab_gap_eV": 4.295, "highest_filled_state_shares": {"O": 0.93, "Si": 0.0, "Hf": 0.03, "Pm": 0.01, "La": 0.03}, "lowest_empty_state_shares": {"O": 0.53, "Si": 0.05, "Hf": 0.18, "Pm": 0.03, "La": 0.21}, "threshold_shift_V": -1.03, "largest_force_left_eV_per_angstrom": 0.261, "dopants": {"La": {"effective_coordination_number": 5.31, "oxygen_bond_angstrom": 2.412, "share_of_its_oxygens_on_Si": 0.43, "share_of_its_oxygens_on_Hf": 0.52}, "Pm": {"effective_coordination_number": 5.86, "oxygen_bond_angstrom": 2.381, "share_of_its_oxygens_on_Si": 0.24, "share_of_its_oxygens_on_Hf": 0.76}}, "Si_O_Si_bridges": 44, "oxygens_on_one_Si": 8, "O_O_bonds": 0}, "structure_from_the_learned_potentials": {"cell_angstrom": [10.5, 10.5, 29.0], "elements": "O O O O Si O O Si Si Si O O Si O O O O Si Si O O O O O Si Si O Si O O O O O Si Si Si O Si Si Si Si O O O O O O Si O O O O O O O O O O Si Si Si O O Si O O Si O O O Si O O O Hf O O Hf O O O Hf O O Hf O Hf Hf O O O O Hf Hf Hf O O O Hf Hf O O O O O O O Hf Hf Hf Hf O O Hf Hf O O O O Hf O O Hf Hf O Hf O Hf O O O Hf O O O O O O Hf O O O O O O Pm O O La O O O Pm La La La O O Pm O Pm O O O", "tags": "01001011111001110110111010011010100000000111001001101010000100000110111021211212122221222112111221122222221111111222111112112112121212122222121111111111111111111111", "positions_angstrom": [[6.782, 2.084, 7.378], [7.047, 8.126, 10.386], [2.41, 1.189, 8.175], [6.141, 0.869, 5.138], [1.41, 6.149, 11.832], [6.708, 7.78, 6.406], [9.888, 6.599, 14.571], [0.347, 1.089, 11.162], [9.927, 5.077, 9.646], [6.376, 8.489, 11.837], [10.407, 4.069, 15.234], [4.824, 8.987, 5.259], [7.979, 6.825, 6.824], [4.845, 1.804, 12.057], [5.134, 4.938, 12.219], [9.566, 8.408, 10.616], [10.348, 5.186, 8.06], [2.609, 0.401, 9.549], [8.427, 7.567, 9.768], [9.706, 1.882, 7.78], [1.798, 1.47, 10.539], [9.772, 9.045, 13.431], [8.676, 6.008, 10.091], [5.014, 4.557, 7.575], [5.306, 0.758, 10.961], [10.426, 5.354, 6.444], [1.465, 5.712, 5.992], [9.156, 3.267, 11.932], [2.045, 9.406, 9.266], [2.702, 5.34, 8.27], [9.481, 3.669, 10.356], [10.083, 3.88, 5.888], [9.204, 4.596, 12.88], [9.359, 0.531, 8.614], [7.016, 2.098, 5.765], [4.957, 0.007, 5.866], [5.346, 5.989, 5.316], [6.513, 0.741, 8.235], [1.21, 9.049, 7.898], [5.143, 7.518, 5.926], [9.977, 2.309, 6.234], [5.011, 7.632, 11.914], [0.71, 10.15, 11.752], [7.866, 2.454, 12.408], [9.336, 6.486, 5.949], [7.905, 10.429, 8.253], [4.011, 0.12, 10.234], [2.366, 6.455, 7.143], [0.948, 1.643, 5.899], [7.263, 8.327, 13.14], [6.249, 1.204, 9.749], [7.331, 5.355, 7.014], [2.978, 6.051, 11.589], [8.602, 1.874, 5.425], [3.857, 3.688, 9.903], [1.222, 7.476, 7.688], [6.362, 3.542, 5.365], [3.753, 7.246, 6.789], [2.174, 0.802, 6.579], [4.603, 6.176, 11.359], [5.979, 4.816, 6.294], [10.334, 9.829, 8.174], [5.356, 10.391, 7.464], [4.13, 4.898, 8.891], [1.809, 9.721, 6.551], [4.847, 6.11, 9.752], [10.252, 5.112, 14.054], [3.577, 0.885, 5.758], [9.588, 0.892, 10.17], [0.715, 5.602, 10.5], [10.373, 8.787, 11.971], [8.545, 7.534, 8.144], [7.59, 5.464, 22.036], [5.414, 6.69, 15.574], [2.338, 6.583, 22.332], [3.879, 1.297, 18.184], [1.158, 5.164, 13.11], [9.34, 1.332, 22.333], [8.13, 9.712, 18.735], [7.588, 7.99, 21.843], [5.9, 1.982, 20.021], [4.088, 4.0, 23.432], [4.08, 2.743, 21.849], [5.839, 7.956, 23.795], [2.338, 1.334, 22.334], [10.338, 4.011, 17.883], [5.841, 6.582, 22.327], [4.088, 9.249, 23.43], [2.341, 5.149, 23.862], [2.552, 9.178, 19.841], [0.593, 1.433, 18.021], [0.586, 7.99, 21.846], [7.395, 8.15, 19.648], [0.796, 7.934, 19.752], [2.166, 0.122, 18.48], [5.842, 5.148, 23.856], [0.587, 2.74, 21.851], [5.82, 6.725, 20.168], [3.798, 8.039, 15.974], [5.84, 1.332, 22.332], [9.34, 2.704, 23.804], [2.336, 7.956, 23.802], [5.839, 10.396, 23.859], [2.34, 10.398, 23.86], [4.088, 0.217, 22.04], [7.588, 2.74, 21.848], [2.224, 1.457, 20.197], [9.252, 5.542, 18.835], [7.808, 2.691, 19.723], [8.976, 3.216, 16.521], [4.083, 7.824, 19.676], [2.135, 3.881, 19.471], [7.786, 6.912, 18.056], [0.589, 9.245, 23.431], [7.59, 9.244, 23.429], [9.34, 10.395, 23.86], [7.705, 4.222, 18.368], [9.305, 7.089, 20.225], [2.382, 6.685, 20.211], [9.496, 0.024, 17.394], [9.41, 4.119, 20.242], [7.59, 0.215, 22.042], [3.902, 2.705, 19.58], [0.857, 8.195, 14.813], [9.338, 7.953, 23.798], [0.494, 2.763, 19.656], [3.838, 2.858, 14.145], [7.591, 3.998, 23.428], [3.084, 9.496, 17.147], [9.338, 5.147, 23.858], [9.406, 1.48, 15.669], [0.59, 3.997, 23.435], [7.92, 9.787, 16.114], [5.838, 2.708, 23.8], [4.34, 4.025, 18.164], [0.59, 0.214, 22.041], [0.591, 5.462, 22.042], [2.338, 2.707, 23.805], [9.341, 6.581, 22.329], [4.08, 7.992, 21.846], [9.35, 1.512, 20.24], [4.088, 5.466, 22.041], [3.927, 6.95, 17.85], [0.437, 6.573, 18.294], [5.607, 9.107, 19.177], [2.116, 5.172, 17.509], [7.487, 4.25, 15.69], [5.991, 10.085, 11.872], [4.217, 0.52, 14.232], [10.465, 2.233, 12.244], [0.323, 9.514, 18.682], [2.673, 9.046, 14.437], [7.52, 7.678, 15.303], [8.238, 0.46, 14.036], [3.1, 3.411, 12.037], [5.893, 5.426, 17.483], [5.286, 9.409, 15.59], [6.27, 1.41, 14.785], [6.045, 0.217, 17.511], [0.986, 7.63, 12.28], [6.129, 3.557, 13.872], [0.048, 9.324, 16.1], [8.087, 1.743, 17.857], [2.057, 6.868, 15.762]]}, "structure_after_r2SCAN": {"cell_angstrom": [10.5, 10.5, 29.0], "elements": "O O O O Si O O Si Si Si O O Si O O O O Si Si O O O O O Si Si O Si O O O O O Si Si Si O Si Si Si Si O O O O O O Si O O O O O O O O O O Si Si Si O O Si O O Si O O O Si O O O Hf O O Hf O O O Hf O O Hf O Hf Hf O O O O Hf Hf Hf O O O Hf Hf O O O O O O O Hf Hf Hf Hf O O Hf Hf O O O O Hf O O Hf Hf O Hf O Hf O O O Hf O O O O O O Hf O O O O O O Pm O O La O O O Pm La La La O O Pm O Pm O O O", "tags": "01001011111001110110111010011010100000000111001001101010000100000110111021211212122221222112111221122222221111111222111112112112121212122222121111111111111111111111", "positions_angstrom": [[6.782, 2.084, 7.378], [7.046, 8.057, 10.363], [2.41, 1.189, 8.175], [6.141, 0.869, 5.138], [1.452, 6.101, 11.72], [6.708, 7.78, 6.406], [10.045, 6.279, 14.558], [0.339, 1.014, 11.19], [9.895, 5.034, 9.615], [6.361, 8.446, 11.799], [10.534, 3.642, 14.856], [4.824, 8.987, 5.259], [7.979, 6.825, 6.824], [4.926, 1.809, 12.078], [5.2, 4.925, 12.182], [9.59, 8.307, 10.621], [10.348, 5.186, 8.06], [2.646, 0.371, 9.541], [8.427, 7.508, 9.766], [9.706, 1.882, 7.78], [1.803, 1.338, 10.581], [9.723, 8.695, 13.468], [8.623, 5.936, 10.05], [5.014, 4.557, 7.575], [5.333, 0.751, 10.978], [10.426, 5.354, 6.444], [1.465, 5.712, 5.992], [9.155, 3.178, 11.814], [2.073, 9.383, 9.251], [2.702, 5.34, 8.27], [9.47, 3.595, 10.244], [10.083, 3.88, 5.888], [9.205, 4.544, 12.705], [9.359, 0.531, 8.614], [7.016, 2.098, 5.765], [4.957, 0.007, 5.866], [5.346, 5.989, 5.316], [6.513, 0.741, 8.235], [1.21, 9.049, 7.898], [5.143, 7.518, 5.926], [9.977, 2.309, 6.234], [4.975, 7.626, 11.86], [0.558, 10.108, 11.9], [7.872, 2.336, 12.256], [9.336, 6.486, 5.949], [7.905, 10.429, 8.253], [4.038, 0.11, 10.246], [2.366, 6.455, 7.143], [0.948, 1.643, 5.899], [7.239, 8.255, 13.1], [6.23, 1.227, 9.73], [7.331, 5.355, 7.014], [3.01, 5.985, 11.479], [8.602, 1.874, 5.425], [3.849, 3.682, 9.886], [1.222, 7.476, 7.688], [6.362, 3.542, 5.365], [3.753, 7.246, 6.789], [2.174, 0.802, 6.579], [4.639, 6.142, 11.322], [5.979, 4.816, 6.294], [10.334, 9.829, 8.174], [5.356, 10.391, 7.464], [4.13, 4.898, 8.891], [1.809, 9.721, 6.551], [4.89, 6.095, 9.715], [10.331, 4.854, 13.87], [3.577, 0.885, 5.758], [9.598, 0.84, 10.174], [0.677, 5.618, 10.425], [10.348, 8.659, 12.008], [8.545, 7.534, 8.144], [7.707, 5.046, 21.598], [5.774, 6.662, 15.305], [2.455, 6.165, 21.894], [3.88, 0.909, 17.582], [1.21, 5.038, 12.931], [9.457, 0.913, 21.896], [8.236, 9.358, 18.454], [7.705, 7.572, 21.406], [6.016, 1.576, 19.485], [4.205, 3.581, 22.994], [4.197, 2.325, 21.411], [5.956, 7.538, 23.357], [2.455, 0.916, 21.896], [10.513, 3.636, 17.491], [5.958, 6.164, 21.889], [4.205, 8.83, 22.992], [2.458, 4.731, 23.424], [2.552, 8.848, 19.779], [0.754, 1.043, 17.626], [0.702, 7.571, 21.408], [7.489, 7.731, 19.265], [0.878, 7.557, 19.371], [2.229, -0.319, 18.285], [5.959, 4.729, 23.418], [0.704, 2.322, 21.413], [5.922, 6.372, 19.717], [4.058, 7.758, 15.751], [5.957, 0.914, 21.894], [9.456, 2.286, 23.366], [2.453, 7.538, 23.364], [5.956, 9.978, 23.421], [2.457, 9.98, 23.422], [4.205, -0.201, 21.602], [7.705, 2.322, 21.41], [2.386, 1.078, 19.775], [9.401, 5.186, 18.379], [7.954, 2.365, 19.326], [9.108, 2.856, 16.122], [4.137, 7.597, 19.201], [2.298, 3.487, 19.122], [7.956, 6.572, 17.593], [0.706, 8.827, 22.993], [7.706, 8.826, 22.991], [9.457, 9.976, 23.422], [7.855, 3.862, 17.942], [9.415, 6.675, 19.806], [2.507, 6.286, 19.664], [9.596, -0.307, 17.126], [9.541, 3.775, 19.824], [7.707, -0.203, 21.604], [4.029, 2.3, 19.081], [1.072, 7.907, 14.684], [9.455, 7.535, 23.36], [0.62, 2.425, 19.216], [3.912, 3.011, 14.147], [7.708, 3.58, 22.991], [3.265, 8.692, 17.404], [9.455, 4.729, 23.42], [9.471, 1.09, 15.316], [0.707, 3.578, 22.997], [7.952, 9.479, 15.889], [5.955, 2.289, 23.362], [4.445, 3.633, 17.71], [0.707, -0.205, 21.603], [0.708, 5.044, 21.604], [2.455, 2.289, 23.368], [9.458, 6.163, 21.891], [4.197, 7.574, 21.408], [9.485, 1.156, 19.797], [4.205, 5.048, 21.603], [4.194, 6.441, 17.474], [0.53, 6.268, 17.841], [5.749, 8.81, 18.922], [2.379, 5.004, 17.395], [7.664, 3.975, 15.278], [6.111, 10.06, 11.773], [3.947, 0.772, 14.971], [10.504, 2.246, 12.171], [0.389, 9.218, 18.484], [2.737, 9.011, 14.533], [7.956, 7.4, 15.103], [7.941, 0.167, 13.849], [3.124, 3.346, 12.033], [6.072, 5.062, 17.029], [5.175, 9.445, 15.657], [6.212, 1.353, 14.822], [6.305, -0.075, 17.403], [1.088, 7.586, 12.242], [6.193, 3.357, 13.6], [0.113, 8.862, 16.002], [8.216, 1.402, 17.504], [2.346, 6.545, 15.445]]}, "notes_on_the_results": {"known_limit": "Where our DFT code holds a lanthanide's 4f shell in the core, it uses pslibrary's PAW files with an added f projector. That projector was set by agreement with VASP, so a repeat in VASP isn't wholly independent. "}, "run_times": ["melt and quench of 2 cells with the learned potential PET-MAD, 64 runs (164 atoms): 2,078 to 4,706 s each on 4 vCPUs (AMD EPYC, Intel Xeon).", "r²SCAN relaxation in our DFT code, 128 runs (164 atoms): 149 to 1,070 s each on 16 vCPUs (AMD EPYC, Intel Xeon).", "HSE06 single point in our DFT code, 4 runs (164 atoms): 526 to 915 s each on 16 vCPUs (AMD EPYC, Intel Xeon)."]}